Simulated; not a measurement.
{"material": "amorphous SiO₂/largely crystalline HfO₂ with an oxide layer of 75% Dy and 25% La", "family": "dipole layers between amorphous silica and largely crystalline hafnia", "design": {"dopant": "La", "codopant": "Dy", "share": 75}, "added_cations_1e14_per_cm2": {"Dy": 5.44, "La": 1.81}, "method": "Learned potentials made this structure. NEP89 quenched the two films, and PET-MAD relaxed them, and then, with every mass set to 25 u, melted the middle of the stack at 5000 K, held it at 3200 K for 4.5 ps, cooled it to 1400 K in 9 ps and then to 100 K, and relaxed it. r²SCAN in our DFT code at 500 eV (PAW, Γ point, dipole correction) then relaxed it for up to 12 steps, towards 0.12 eV/Å. Atoms tagged 0 stayed where the potentials put them, and those tagged 2 moved as one body. The undoped stacks' and crystalline oxides' values were calculated beforehand in our DFT code, with the same PAW files. A threshold shift is the vacuum step of a blank, which is the same stack with a layer of HfO₂, less this stack's. The learned potential is poor for open 4f shells, so it melted Y in place of Dy, and only the DFT relaxation tells the two apart. There Dy is trivalent, with its 4f electrons held in the core, so their levels are left out of the gap.", "check_against_measurements": "This method missed its check: for six elements, differences between mean shifts were 0.32 V off, where 0.25 was allowed and predicting no change gives 0.44. That supports a large change's direction, and not its size. The other quantities are unchecked. Measured with Dy alone, in other stacks: about −0.25 V from a 1 nm cap, of which an unknown share reached the interface (Van Elshocht et al., Journal of Vacuum Science and Technology B 27, 209, 2009).", "limits": "There is no silicon channel, gate metal or fixed charge, and the layer was put at the interface by hand. The potentials have no explicit long-range electrostatics. PET-MAD's energies favour large dipoles more than r²SCAN's do, so it probably exaggerates differences between layers. The slab's free faces can set its gap. The melt's height is fixed by an assumed volume for each oxide, which the added thickness mostly repeats.", "note": "This is one small glass. Its step scatters from glass to glass by 0.6 to 1.2 V, depending on the layer, so only the mean of many is a prediction. A state's shares are as our DFT code divides it among the atoms, and another division would give other shares.", "caution": "Some of these results are doubtful; see the notes after them.", "zero_of_the_shifts": "The blank only adds HfO₂ to HfO₂, which should shift nothing, yet its vacuum step lies 0.26 ± 0.05 V from that of the stack with no layer, for an unknown cause. So the zero of these shifts is unsure by about that much, and those from the blank were mostly more negative than the measured ones.", "threshold_shift_of_all_cells_V": {"mean": -0.403, "standard_error": 0.076, "cells": 128, "mean_from_the_stack_with_no_layer": -0.138}, "r2SCAN": {"vacuum_step_hafnia_less_silica_eV": -1.719, "slab_gap_eV": 4.365, "highest_filled_state_shares": {"O": 0.94, "Si": 0.03, "Hf": 0.0, "Dy": 0.01, "La": 0.02}, "lowest_empty_state_shares": {"O": 0.51, "Si": 0.02, "Hf": 0.26, "Dy": 0.19, "La": 0.02}, "threshold_shift_V": 0.693, "largest_force_left_eV_per_angstrom": 0.064, "dopants": {"Dy": {"effective_coordination_number": 5.4, "oxygen_bond_angstrom": 2.249, "share_of_its_oxygens_on_Si": 0.34, "share_of_its_oxygens_on_Hf": 0.72}, "La": {"effective_coordination_number": 5.31, "oxygen_bond_angstrom": 2.406, "share_of_its_oxygens_on_Si": 0.67, "share_of_its_oxygens_on_Hf": 0.5}}, "Si_O_Si_bridges": 41, "oxygens_on_one_Si": 14, "O_O_bonds": 0}, "structure_from_the_learned_potentials": {"cell_angstrom": [10.5, 10.5, 29.0], "elements": "O Si O Si O O O O O O Si O Si O O O O Si O Si O O O Si O O Si O O O O Si Si Si O O Si O Si O O O O O O O Si Si Si O Si O Si Si O Si O O O O Si O Si Si O O O O O O Si O O Hf O O O O O O O Hf O O Hf O O Hf Hf Hf Hf O O O O O Hf O O O O O Hf O Hf Hf Hf O Hf O Hf Hf O O O Hf O Hf Hf O O O O Hf O O O O O O Hf O O Hf O O Hf O O Hf Hf O O O O O O O Dy O O Dy O Dy Dy O La La Dy O Dy O O O", "tags": "10001100010110110101101110011001111100011100111000100111100001000000010011211212221112221112221121211221212112211211211221221222211222112112221111111111111111111111", "positions_angstrom": [[3.541, 4.088, 11.668], [8.499, 0.38, 6.262], [6.005, 5.307, 7.854], [9.253, 5.872, 6.797], [8.358, 2.61, 11.658], [6.637, 3.745, 10.066], [2.183, 1.842, 8.043], [8.112, 10.235, 7.705], [0.698, 2.908, 6.123], [6.089, 8.987, 9.139], [9.8, 2.844, 6.97], [8.874, 5.02, 10.144], [1.05, 2.17, 9.141], [5.594, 0.103, 7.236], [1.568, 3.622, 9.762], [2.06, 10.151, 12.314], [1.512, 9.627, 7.712], [6.172, 8.182, 10.525], [10.091, 1.973, 8.306], [8.866, 6.613, 9.703], [4.188, 4.056, 9.192], [7.318, 10.379, 5.25], [6.793, 0.949, 9.572], [2.96, 4.392, 10.15], [7.41, 7.12, 10.301], [7.854, 5.862, 5.965], [1.434, 7.113, 5.948], [3.919, 9.462, 15.076], [2.782, 8.512, 9.662], [1.994, 0.681, 5.682], [9.397, 4.352, 7.336], [0.282, 7.259, 11.984], [1.346, 1.011, 11.957], [4.419, 7.966, 15.189], [10.128, 8.47, 12.899], [4.727, 7.478, 11.042], [5.011, 2.874, 6.047], [5.503, 6.865, 5.747], [4.252, 7.87, 5.755], [10.089, 7.358, 10.48], [1.952, 7.5, 11.954], [1.002, 1.179, 10.39], [9.069, 6.907, 8.061], [4.816, 9.271, 5.039], [10.413, 5.856, 12.638], [2.718, 5.971, 10.087], [7.88, 4.13, 11.085], [2.5, 8.381, 8.103], [2.096, 2.129, 6.438], [8.59, 2.023, 6.24], [3.083, 7.383, 10.765], [5.71, 4.23, 5.466], [5.738, 3.947, 8.731], [3.763, 2.502, 12.161], [10.41, 1.072, 12.735], [9.012, 1.832, 13.042], [4.966, 7.694, 16.739], [1.685, 7.072, 7.567], [0.053, 6.23, 5.829], [9.991, 10.393, 5.956], [1.025, 9.971, 6.182], [7.448, 4.893, 12.448], [6.66, 10.376, 8.418], [6.28, 5.552, 6.253], [3.852, 8.416, 7.222], [5.303, 1.534, 5.165], [3.381, 3.003, 6.013], [5.571, 2.79, 7.592], [1.128, 8.597, 5.353], [2.249, 2.182, 12.668], [5.718, 0.02, 5.613], [2.946, 6.941, 5.262], [4.62, 0.135, 20.267], [9.862, 7.225, 16.662], [6.363, 9.281, 22.141], [7.907, 8.129, 17.204], [2.85, 5.581, 18.008], [6.36, 4.034, 22.142], [8.124, 5.317, 20.271], [8.113, 3.708, 23.953], [8.113, 8.96, 23.954], [4.611, 5.149, 22.436], [8.574, 7.268, 15.011], [1.165, 0.129, 20.239], [1.128, 9.709, 18.011], [9.862, 9.282, 22.138], [1.119, 1.266, 23.901], [8.111, 10.397, 22.428], [2.906, 1.314, 19.81], [6.307, 1.521, 19.687], [0.745, 2.341, 16.907], [9.865, 1.308, 21.947], [4.613, 1.266, 23.9], [2.859, 4.035, 22.143], [7.993, 2.746, 19.999], [2.442, 8.294, 18.794], [4.613, 10.396, 22.429], [1.067, 0.52, 16.242], [1.11, 3.706, 23.961], [10.165, 8.213, 18.665], [9.779, 0.19, 18.169], [6.362, 6.558, 21.951], [2.861, 7.812, 23.533], [7.947, 7.888, 19.972], [2.861, 2.559, 23.528], [8.046, 4.047, 18.477], [9.862, 2.562, 23.529], [2.923, 0.268, 18.103], [2.412, 5.464, 16.063], [1.107, 8.959, 23.955], [1.112, 5.147, 22.436], [9.731, 6.637, 19.846], [6.479, 2.893, 18.014], [2.864, 1.312, 21.941], [8.089, 0.183, 20.334], [2.941, 6.647, 19.742], [4.608, 3.706, 23.957], [6.343, 6.625, 19.906], [6.787, 6.772, 16.202], [9.865, 4.031, 22.142], [8.105, 1.269, 23.898], [1.082, 5.839, 20.25], [1.118, 6.519, 23.905], [1.111, 10.398, 22.428], [6.517, 5.654, 18.065], [2.866, 6.562, 21.948], [2.86, 9.287, 22.146], [9.861, 6.558, 21.951], [8.114, 6.518, 23.906], [6.504, 10.478, 18.307], [8.256, 9.478, 18.719], [6.36, 1.309, 21.942], [4.613, 8.956, 23.954], [6.363, 7.81, 23.533], [1.42, 2.392, 18.795], [9.369, 5.76, 18.041], [9.862, 7.814, 23.53], [4.639, 5.336, 20.207], [4.823, 7.818, 19.705], [6.36, 2.561, 23.526], [8.114, 5.148, 22.433], [4.612, 6.516, 23.91], [5.843, 7.5, 14.441], [4.453, 2.575, 19.527], [7.951, 0.589, 13.274], [1.85, 3.578, 15.95], [3.188, 6.952, 14.807], [6.627, 9.184, 11.742], [9.169, 5.053, 14.159], [5.014, 2.625, 13.207], [4.33, 4.73, 15.88], [6.303, 1.047, 11.563], [7.158, 5.05, 15.318], [8.052, 8.855, 13.383], [9.905, 1.653, 19.792], [0.365, 5.814, 15.674], [5.376, 4.824, 13.772], [1.689, 9.464, 14.359], [4.535, 9.362, 18.251], [0.908, 8.421, 16.424], [4.715, 4.192, 18.034], [9.227, 2.891, 14.207], [9.514, 2.972, 17.702], [4.269, 1.486, 11.05]]}, "structure_after_r2SCAN": {"cell_angstrom": [10.5, 10.5, 29.0], "elements": "O Si O Si O O O O O O Si O Si O O O O Si O Si O O O Si O O Si O O O O Si Si Si O O Si O Si O O O O O O O Si Si Si O Si O Si Si O Si O O O O Si O Si Si O O O O O O Si O O Hf O O O O O O O Hf O O Hf O O Hf Hf Hf Hf O O O O O Hf O O O O O Hf O Hf Hf Hf O Hf O Hf Hf O O O Hf O Hf Hf O O O O Hf O O O O O O Hf O O Hf O O Hf O O Hf Hf O O O O O O O Dy O O Dy O Dy Dy O La La Dy O Dy O O O", "tags": "10001100010110110101101110011001111100011100111000100111100001000000010011211212221112221112221121211221212112211211211221221222211222112112221111111111111111111111", "positions_angstrom": [[3.431, 4.07, 11.632], [8.499, 0.38, 6.262], [6.005, 5.307, 7.854], [9.253, 5.872, 6.797], [8.464, 2.756, 11.708], [6.648, 3.707, 10.055], [2.183, 1.842, 8.043], [8.112, 10.235, 7.705], [0.698, 2.908, 6.123], [6.101, 8.976, 9.112], [9.8, 2.844, 6.97], [8.856, 5.055, 10.113], [1.036, 2.197, 9.106], [5.594, 0.103, 7.236], [1.539, 3.66, 9.698], [1.972, 10.091, 12.168], [1.512, 9.627, 7.712], [6.188, 8.215, 10.517], [10.091, 1.973, 8.306], [8.909, 6.649, 9.699], [4.201, 4.031, 9.206], [7.318, 10.379, 5.25], [6.79, 0.95, 9.575], [2.936, 4.403, 10.09], [7.505, 7.232, 10.364], [7.854, 5.862, 5.965], [1.434, 7.113, 5.948], [3.677, 9.666, 15.264], [2.809, 8.53, 9.656], [1.994, 0.681, 5.682], [9.397, 4.352, 7.336], [0.348, 7.231, 11.966], [1.307, 0.981, 11.872], [3.962, 8.09, 15.16], [10.204, 8.493, 12.808], [4.77, 7.448, 10.993], [5.011, 2.874, 6.047], [5.503, 6.865, 5.747], [4.252, 7.87, 5.755], [10.184, 7.319, 10.448], [2.013, 7.387, 11.914], [0.93, 1.215, 10.345], [9.069, 6.907, 8.061], [4.816, 9.271, 5.039], [10.399, 5.863, 12.665], [2.776, 5.984, 9.975], [7.866, 4.18, 11.053], [2.5, 8.381, 8.103], [2.096, 2.129, 6.438], [8.59, 2.023, 6.24], [3.12, 7.371, 10.715], [5.71, 4.23, 5.466], [5.738, 3.947, 8.731], [3.701, 2.478, 12.093], [10.391, 1.092, 12.726], [9.029, 1.914, 13.062], [4.528, 7.737, 16.663], [1.685, 7.072, 7.567], [0.053, 6.23, 5.829], [9.991, 10.393, 5.956], [1.025, 9.971, 6.182], [7.33, 4.962, 12.359], [6.66, 10.376, 8.418], [6.28, 5.552, 6.253], [3.852, 8.416, 7.222], [5.303, 1.534, 5.165], [3.381, 3.003, 6.013], [5.571, 2.79, 7.592], [1.128, 8.597, 5.353], [2.216, 2.11, 12.642], [5.718, 0.02, 5.613], [2.946, 6.941, 5.262], [3.925, 0.426, 19.848], [9.309, 7.532, 16.332], [5.642, 9.589, 21.712], [7.375, 8.529, 16.618], [2.209, 5.816, 17.613], [5.639, 4.342, 21.713], [7.404, 5.615, 19.881], [7.392, 4.016, 23.524], [7.391, 9.268, 23.525], [3.889, 5.457, 22.007], [8.15, 7.337, 14.613], [0.456, 0.411, 19.808], [0.448, 10.057, 17.7], [9.14, 9.591, 21.709], [0.398, 1.574, 23.472], [7.39, 10.705, 21.999], [2.203, 1.629, 19.369], [5.617, 1.782, 19.274], [-0.004, 2.642, 16.327], [9.143, 1.616, 21.518], [3.892, 1.574, 23.471], [2.138, 4.344, 21.714], [7.287, 3.032, 19.601], [1.734, 8.544, 18.341], [3.892, 10.704, 22.0], [0.483, 0.817, 15.904], [0.388, 4.014, 23.532], [9.494, 8.51, 18.309], [9.072, 0.503, 17.728], [5.641, 6.867, 21.522], [2.14, 8.12, 23.104], [7.182, 8.173, 19.439], [2.14, 2.867, 23.099], [7.331, 4.299, 18.064], [9.141, 2.87, 23.1], [2.272, 0.525, 17.72], [1.865, 5.656, 15.685], [0.386, 9.267, 23.526], [0.39, 5.455, 22.006], [8.982, 6.926, 19.438], [5.787, 3.11, 17.605], [2.143, 1.62, 21.512], [7.4, 0.472, 19.898], [2.226, 6.928, 19.324], [3.886, 4.014, 23.528], [5.582, 6.923, 19.503], [6.344, 6.911, 15.975], [9.144, 4.339, 21.713], [7.383, 1.577, 23.469], [0.346, 6.123, 19.812], [0.397, 6.827, 23.476], [0.389, 10.707, 21.998], [5.835, 5.841, 17.745], [2.145, 6.87, 21.519], [2.139, 9.595, 21.717], [9.14, 6.866, 21.522], [7.392, 6.826, 23.477], [5.81, 10.752, 17.882], [7.556, 9.795, 18.252], [5.639, 1.617, 21.513], [3.892, 9.264, 23.525], [5.641, 8.118, 23.104], [0.722, 2.614, 18.296], [8.53, 6.113, 17.619], [9.141, 8.123, 23.101], [3.917, 5.606, 19.792], [4.056, 8.114, 19.4], [5.638, 2.869, 23.097], [7.392, 5.456, 22.004], [3.891, 6.824, 23.481], [5.229, 7.452, 14.312], [3.766, 2.862, 19.163], [7.915, 0.732, 13.243], [1.357, 3.759, 15.557], [2.547, 7.395, 14.762], [6.562, 9.272, 11.718], [8.892, 5.165, 14.043], [4.966, 2.616, 13.109], [3.811, 4.986, 15.488], [6.237, 1.103, 11.544], [6.84, 5.135, 15.206], [8.178, 9.022, 13.178], [9.22, 1.978, 19.334], [-0.156, 6.019, 15.562], [5.137, 4.888, 13.59], [1.501, 9.791, 14.325], [3.872, 9.63, 17.843], [0.208, 8.826, 16.041], [4.041, 4.44, 17.691], [9.262, 2.912, 14.321], [8.858, 3.314, 17.341], [4.2, 1.482, 10.966]]}, "notes_on_the_results": {"known_limit": "Where our DFT code holds a lanthanide's 4f shell in the core, it uses pslibrary's PAW files with an added f projector. That projector was set by agreement with VASP, so a repeat in VASP isn't wholly independent. "}, "run_times": ["melt and quench of 2 cells with the learned potential PET-MAD, 64 runs (164 atoms): 2,496 to 7,906 s each on 4 vCPUs (AMD EPYC, Intel Xeon).", "r²SCAN relaxation in our DFT code, 128 runs (164 atoms): 144 to 1,318 s each on 16 vCPUs (AMD EPYC, Intel Xeon).", "HSE06 single point in our DFT code, 4 runs (164 atoms): 440 to 667 s each on 16 vCPUs (AMD EPYC)."]}